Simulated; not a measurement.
{"formula": "BaPtV2O8", "space_group": "C2/m", "property": "phonon spectrum", "method": {"name": "harmonic phonons by finite displacements in r²SCAN", "program": "Our DFT code for the forces and phonopy 4.13 for the dynamical matrices, with our own scripts for the force constants, their interpolation and the sums", "known_error": "In our tests of r²SCAN, 11 of 136 crystals with a measured structure had an imaginary mode, and in 7 crystals whose lowest mode was at 20i to 73i cm⁻¹, VASP's lay within 9 cm⁻¹ of it. Those tests had phonopy's usual interpolation, and not this one, which hasn't been tested against measurement. It's least sure for the softest sound waves, which it can make too stiff or too soft, above all in layers, chains or molecules."}, "notes": ["The force constants are from frozen waves at 6 distinct wavevectors, on a superlattice that is at least 10 Å across.", "The LO–TO splitting is from Born charges and ε∞ found by perturbation theory in our DFT code with r²SCAN.", "The zone's boundary is listed only where a wave doubles the cell.", "A negative frequency is an imaginary one.", "Wavevectors q are in the reciprocal axes of the conventional cell.", "The values leave out spin–orbit coupling.", "The remaining notes are on the crystal's structure and ground state.", "In our tests on thirteen oxides of pentavalent V, the gap in r²SCAN was from 13% narrower than the measured one to 30% wider, and more often wider."], "caution": "Some of these results are doubtful; see the notes after them.", "values": {"has_imaginary_modes": true, "most_imaginary_frequency_cm-1": -39, "most_imaginary_at": "q = (1, 0, 1/2)", "highest_frequency_cm-1": 982, "optical_frequencies_at_gamma_cm-1": [54, 61, 114, 128, 138, 172, 172, 176, 181, 235, 248, 264, 287, 314, 330, 345, 347, 382, 384, 396, 435, 464, 484, 495, 517, 715, 764, 822, 843, 858, 908, 936, 969], "frequencies_at_zone_boundary_cm-1": {"q = (1, 0, 1/2)": [-39, 67, 77, 95, 99, 115, 139, 144, 165, 170, 184, 186, 214, 247, 262, 267, 304, 304, 311, 341, 363, 406, 418, 454, 470, 494, 496, 538, 720, 786, 828, 856, 876, 908, 922, 965], "q = (0, 0, 1/2)": [-25, 39, 49, 50, 81, 103, 105, 149, 168, 182, 189, 190, 232, 242, 268, 290, 299, 336, 338, 358, 382, 385, 396, 438, 460, 487, 492, 524, 715, 769, 822, 840, 902, 938, 952, 970], "q = (1/2, 1/2, 0)": [11, 57, 71, 90, 112, 114, 134, 136, 174, 180, 202, 221, 228, 257, 259, 280, 288, 292, 313, 353, 354, 391, 408, 449, 484, 502, 504, 509, 732, 766, 832, 882, 883, 911, 914, 963], "q = (1, 0, 0)": [42, 48, 83, 84, 118, 119, 120, 147, 155, 177, 184, 189, 209, 242, 260, 287, 293, 308, 309, 350, 354, 405, 418, 448, 471, 492, 506, 530, 719, 787, 829, 858, 876, 905, 919, 968], "q = (1/2, 1/2, 1/2)": [46, 60, 61, 92, 98, 118, 135, 141, 168, 175, 206, 218, 227, 257, 263, 281, 292, 293, 310, 354, 357, 391, 407, 446, 473, 492, 506, 526, 737, 765, 832, 872, 874, 907, 922, 965]}, "dispersion_cm-1": {"(ζ, 0, 0)": {"ζ = 0": [0, 0, 0, 54, 72, 114, 128, 139, 171, 172, 181, 182, 239, 248, 264, 287, 314, 330, 346, 347, 382, 384, 396, 435, 464, 484, 495, 517, 715, 818, 823, 843, 875, 936, 953, 969], "ζ = 1/2*": [36, 38, 62, 64, 90, 122, 124, 132, 171, 175, 182, 195, 223, 233, 261, 294, 299, 304, 345, 356, 356, 395, 409, 442, 467, 489, 503, 524, 720, 801, 822, 854, 887, 901, 930, 980], "ζ = 1": [42, 48, 83, 84, 118, 119, 120, 147, 155, 177, 184, 189, 209, 242, 260, 287, 293, 308, 309, 350, 354, 405, 418, 448, 471, 492, 506, 530, 719, 787, 829, 858, 876, 905, 919, 968]}, "(0, ζ, 0)": {"ζ = 0": [0, 0, 0, 61, 73, 114, 128, 138, 171, 173, 176, 181, 235, 248, 264, 295, 314, 330, 345, 347, 383, 384, 396, 435, 464, 484, 495, 517, 764, 823, 843, 858, 880, 908, 936, 969], "ζ = 1/2*": [-11, 65, 69, 93, 109, 116, 131, 154, 164, 172, 208, 211, 239, 246, 267, 270, 286, 305, 311, 348, 368, 370, 426, 434, 495, 501, 502, 507, 737, 773, 835, 871, 893, 906, 916, 959], "ζ = 7/12*": [-14, 61, 73, 104, 108, 114, 131, 159, 167, 172, 204, 207, 230, 245, 261, 273, 296, 300, 311, 348, 362, 375, 427, 436, 496, 501, 503, 511, 740, 762, 836, 872, 886, 909, 911, 960], "ζ = 1": [42, 48, 83, 84, 118, 119, 120, 147, 155, 177, 184, 189, 209, 242, 260, 287, 293, 308, 309, 350, 354, 405, 418, 448, 471, 492, 506, 530, 719, 787, 829, 858, 876, 905, 919, 968]}, "(0, 0, ζ)": {"ζ = 0": [0, 0, 0, 54, 61, 114, 128, 164, 171, 172, 176, 181, 239, 248, 264, 287, 314, 330, 346, 347, 382, 384, 396, 438, 464, 484, 495, 522, 715, 767, 823, 843, 902, 936, 954, 969], "ζ = 1/4*": [19, 24, 44, 49, 57, 111, 120, 156, 169, 177, 181, 188, 240, 240, 266, 289, 306, 334, 341, 354, 382, 384, 396, 438, 462, 486, 494, 523, 715, 768, 822, 841, 902, 937, 953, 970], "ζ = 1/2": [-25, 39, 49, 50, 81, 103, 105, 149, 168, 182, 189, 190, 232, 242, 268, 290, 299, 336, 338, 358, 382, 385, 396, 438, 460, 487, 492, 524, 715, 769, 822, 840, 902, 938, 952, 970]}}, "density_of_states": {"bin_width_cm-1": 50, "percent_of_modes": [4, 8, 9, 10, 7, 8, 8, 7, 6, 6, 5, 0, 0, 0, 3, 3, 3, 5, 6, 3], "percent_imaginary": 0.3}, "mean_frequency_cm-1": null, "zero_point_energy_meV_per_atom": null, "vibrational_entropy_J_per_K_mol_atoms": null, "isochoric_heat_capacity_J_per_K_mol_atoms": null}, "structure": {"cell": {"a": 8.523, "b": 5.591, "c": 7.656, "beta": 94.34}, "sites": [["Ba", "2a", 0, 0, 0], ["Pt", "2c", 0, 0, 0.5], ["V", "4i", 0.3744, 0, 0.702], ["O", "4i", 0.2293, 0, 0.5388], ["O", "4i", 0.3129, 0, 0.902], ["O", "8j", 0.009, 0.2422, 0.3107]], "relaxed_in": "r²SCAN", "starting_structure": "a calculated one, made by putting other elements into a structure from the Materials Project or the Crystallography Open Database and relaxing it with the learned potential PET-OMat"}, "ground_state": {"method": "r²SCAN", "program": "our DFT code", "energy_above_hull_meV_per_atom": 0, "magnetic_order": "none"}, "notes_on_the_results": {"notes": ["For the interpolation, each force constant, apart from the dipoles' part, which is summed by Ewald's method, is shared among its pair's periodic images, with weights that fall as the seventh power of their distance, and the shares are then adjusted to meet Born and Huang's conditions of rotational invariance and zero stress. That leaves the modes at the superlattice's own wavevectors as they were calculated.", "There are imaginary modes at 2 of the 6 wavevectors that were calculated. The lowest calculated mode is 39i cm⁻¹ at q = (1, 0, 1/2). It has 72% of its kinetic energy on Ba and 26% on O, and moves the atoms mostly along b. Ba moves furthest. So the crystal would distort at 0 K, unless zero-point motion prevents it. Heat can make such a structure stable, which harmonic phonons can't show.", "The optical frequencies at Γ are without the shift of the longitudinal modes, which takes none above the highest.", "The sums over the modes don't count as values, since they need every mode to be real. With every imaginary mode, which is 0.3% of all, taken as a real one of the same size, the sums over the zone give a mean frequency of 395 cm⁻¹, a zero-point energy of 73.5 meV per atom, and at 298 K an entropy of 21.1 and a heat capacity of 18.1 J/(K·mol of atoms). The lowest gap in the spectrum runs from 426 to 433 cm⁻¹.", "The dispersion's lines are in the reciprocal axes of the conventional cell, and run from Γ up to the wave that doubles the primitive cell. A point with * is interpolated, which is least sure for the lowest branches, and can make a real mode imaginary, or an imaginary one real. At ζ = 0 the longitudinal modes have their shift for that direction."]}, "run_times": {"this_property": ["Our DFT code, r²SCAN single point, 27 runs (12 atoms, 128 k-points): 19 to 48 s each on 4 vCPUs (AMD EPYC), summing to 15 min.", "Our DFT code, r²SCAN single point, 74 runs (24 atoms, 64 k-points): 13 to 27 s each on 16 vCPUs (AMD EPYC), summing to 22 min.", "Our DFT code, r²SCAN DFPT permittivity and Born charges with their ground state (12 atoms, 96 k-points, further k-points of its own for the field's response): 12 s on 16 vCPUs (AMD EPYC).", "phonopy, phonon spectrum and thermal properties from given force constants (12 atoms): 3 s on 4 vCPUs (AMD EPYC).", "phonopy, phonon spectrum and thermal properties from given force constants (12 atoms): 22 s on 1 vCPU (Intel Xeon).", "phonopy, phonon density of states from given force constants (12 atoms): 7 s on 1 vCPU (Intel Xeon).", "phonopy, phonon dispersion from given force constants (12 atoms): 1 s on 1 vCPU (Intel Xeon).", "Together these used 6.8 vCPU-hours."]}}